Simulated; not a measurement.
{"formula": "K2CuF4", "space_group": "Cmce", "property": "relaxed structure and formation energy", "method": {"name": "r²SCAN", "program": "dft", "known_error": "On oxides and halides in our tests, it missed measured formation enthalpies by 0.07 eV per atom and volumes by 1% on average. Its competing phases and elements may have used any of our builds. Put on one zero, their energies agreed within 0.13 meV per atom in nine of ten, but about one magnetic run in fifty ended in another state."}, "notes": ["A learned potential took the relaxation's first steps, and DFT finished it. No distortion of lower symmetry was looked for, except any that an order of spins or orbitals brings, so the crystal may be unstable against one.", "The hull is built from a list of measured and predicted phases of these elements, in the same method. Most of those were relaxed by a learned potential and then loosely by DFT, which in a few left the potential's cell as it was.", "In our tests the cohesive energies of 22 transition metals missed by 0.4 eV per atom on average, and a compound carries its elements' errors in proportion.", "A label such as F1 counts that element's sites, in the structure's order.", "The formation energy is relative to bcc K, fcc Cu and F₂ molecules.", "r²SCAN can choose the wrong magnetic order, or give one to a crystal that really has none."], "caution": "Some of these results are doubtful; see the notes after them.", "structure": {"cell": {"a": 12.695, "b": 5.835, "c": 5.835}, "sites": [["K", "8d", 0.3584, 0, 0], ["Cu", "4a", 0, 0, 0], ["F", "8d", 0.1531, 0, 0], ["F", "8f", 0, 0.2304, 0.2304]], "relaxed_in": "r²SCAN", "before_relaxation": {"source": "a measured one from the Crystallography Open Database", "space_group": "Cmce", "cell": {"a": 12.734, "b": 5.904, "c": 5.904}, "sites": [["K", "8d", 0.3568, 0, 0], ["Cu", "4a", 0, 0, 0], ["F", "8d", 0.1523, 0, 0], ["F", "8f", 0, 0.2324, 0.2324]]}}, "values": {"formation_energy_eV_per_atom": -2.559, "energy_above_hull_meV_per_atom": 0, "cohesive_energy_eV_per_atom": 3.86, "band_gap_eV": 1.41, "gap_is_direct": false, "least_direct_gap_eV": 1.43, "density_g_per_cm3": 3.35, "volume_Å3_per_atom": 15.44, "magnetic_order": "ferromagnetic", "kind_of_order_is_decided_in_this_method": false, "net_moment_μB_per_formula_unit": 1.0, "dimensions_of_bonding": 3, "is_polar": false, "nearest_neighbours_Å": {"Cu–F": 1.9, "K–F": 2.61}, "neighbours": {"K": "9 F (1 at 2.61, 4 at 2.74 and 4 at 2.92 Å)", "Cu": "6 F (2 at 1.90, 2 at 1.94 and 2 at 2.23 Å) [CuF₆ octahedron, uneven bonds]", "F1": "1 Cu at 1.94 Å and 5 K (1 at 2.61 and 4 at 2.92 Å)", "F2": "2 Cu at 1.90 and 2.23 Å (180° apart) and 4 K at 2.74 Å"}, "shortest_distances_of_other_pairs_Å": {"K–Cu": 3.43, "K–K": 3.6}, "lowest_mixture_of_other_formulas": [{"formula": "K3Cu2F7", "space_group": "Ccce", "share_of_atoms": 0.857, "formation_energy_eV_per_atom": -2.49, "structure_is_by_analogy": true}, {"formula": "KF", "space_group": "Fm-3m", "share_of_atoms": 0.143, "formation_energy_eV_per_atom": -2.929, "structure_is_from": "the Materials Project"}], "energy_above_that_mixture_meV_per_atom": -6}, "measured": ["Measured at an unlisted temperature: a = 12.734 Å, b = 5.904 Å and c = 5.904 Å (Physica B and C (Netherland) 121, 343, 1983; COD 1535261). The relaxed volume is 2.6% smaller. In the measured cell, the relaxed fractional coordinates put every atom within 0.02 Å of its measured place.", "The measured magnetic order is ferromagnetic, at low temperature (quoted by McLain et al., arXiv:cond-mat/0509194, 2005).", "The measured Curie temperature is 6.25 K (quoted by Suzuki and Ikeda, Journal of the Physical Society of Japan, 1981).", "The measured direction of the moments is in the plane of the layers, perpendicular to the 12.7 Å axis (quoted by Sachs et al., arXiv:1311.2410, 2013).", "A real order can be non-collinear, or repeat over a longer distance than any of the few arrangements that are calculated.", "Measured on K2CuF4 (phase not stated): density 3.29 g/cm³.", "Measured on K2CuF4 (I4/mmm): density 3.29 g/cm³.", "Measured: volume 15.85 Å³/atom (diffraction)."], "notes_on_the_results": {"notes": ["Through its 6 F, Cu shares corners with 4 Cu (Cu–F–Cu 180°). That count leaves out K.", "Another structure of this formula, one from the Materials Project in space group I4_1/acd, is level with the crystal, and has nearly the same volume.", "The relaxed crystal is itself among the listed phases, one from the Materials Project, and the Materials Project or the COD lists a sample in its space group.", "The magnetic order is undecided, since the lowest states are too close to rank with confidence.", "The band gap is indirect, from a point near k = (0.83, 0.25, 0.08) to the zone-boundary point k = (0, 0, 0.5). Both edges of the gap belong to the minority spin. The least direct gap within one spin lies at a point near k = (0.07, 0.15, 0.26). Here k is in the reciprocal axes of the conventional cell.", "Without a U, the gap in r²SCAN of a compound with moments on an open d shell can be several times too narrow."]}, "run_times": {"relaxation_and_ground_state": ["r²SCAN single point, 10 runs: from 5 s (14 atoms, 48 k-points, light settings) to 38 s (28 atoms, 24 k-points, spin-polarised, light settings) on 4 vCPUs (AMD EPYC), summing to 3.1 min.", "r²SCAN single point, 5 runs (spin-polarised): from 7 s (28 atoms, 24 k-points, light settings) to 29 s (56 atoms, 16 k-points, light settings) on 16 vCPUs (AMD EPYC), summing to 69 s.", "r²SCAN relaxation (14 atoms, 96 k-points, spin-polarised, 9 steps): 15 s on 16 vCPUs (AMD EPYC).", "r²SCAN single point with band energies, 3 runs (14 atoms, 200 k-points, spin-polarised): from 9 s (bands at 15 k-points) to 16 s (bands at 60 k-points) on 16 vCPUs (AMD EPYC), summing to 39 s.", "Together these used 45 vCPU-minutes."]}}